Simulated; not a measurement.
{"formula": "Ba2YGaTe5", "space_group": "Cmc2_1", "property": "surface energy and band edges", "of": {"face": "(0 0 1)", "terminations": ["Ba, with Te at 0.25 Å beneath it as cut", "Te, with Ba at 0.84 Å beneath it as cut"]}, "method": {"name": "r²SCAN+rVV10 on a slab", "program": "dft"}, "notes": ["The cut breaks 13.3 Ba–Te (3.50 to 3.67 Å) bonds per nm², for the two new faces together.", "The slab's two sides differ, so its energy and stress are their means, and any pair of numbers is in the order of the terminations.", "The slab is bare and stoichiometric. A learned potential (PET-OMat) chose its cut.", "The values leave out spin–orbit coupling.", "The remaining notes are on the crystal's structure and ground state.", "Without spin–orbit coupling, a narrow gap in r²SCAN+rVV10 of a compound of Sb, Te, Hg or Tl can be too wide as well as too narrow.", "With spin–orbit coupling a gap in r²SCAN+rVV10 is usually too narrow, so it needn't be nearer the real one than the gap without."], "caution": "Some of these results are doubtful; see the notes after them.", "values": {"mean_surface_energy_J_per_m2": null, "ionisation_energy_eV": null, "electron_affinity_eV": null}, "structure": {"cell": {"a": 4.467, "b": 20.16, "c": 14.149}, "sites": [["Ba", "4a", 0, 0.1215, 0], ["Ba", "4a", 0, 0.1268, 0.3612], ["Y", "4a", 0, 0.204, 0.6625], ["Ga", "4a", 0, 0.4405, 0.2609], ["Te", "4a", 0, 0.0439, 0.653], ["Te", "4a", 0, 0.2969, 0.0175], ["Te", "4a", 0, 0.3126, 0.3168], ["Te", "4a", 0, 0.3518, 0.6795], ["Te", "4a", 0, 0.4984, 0.9207]], "relaxed_in": "r²SCAN+rVV10", "starting_structure": "a measured one from the Crystallography Open Database", "slab": {"atoms": 36, "thickness_A": 28.3, "surface_cell": {"a": 4.47, "b": 10.32, "gamma": 77.5}}}, "ground_state": {"method": "r²SCAN+rVV10", "program": "dft", "energy_above_hull_meV_per_atom": 0, "magnetic_order": "none"}, "notes_on_the_results": {"notes": ["As cut, the slab seems to have an electric field inside, from a polar cut or from charge that passes between its sides, and it wasn't relaxed. Another termination of this face needn't have one. Such a field tilts a slab's levels, and makes its energy depend on its thickness. So its figures are unreliable, and none is given as a value."], "on_the_method": {"known_error": "None applies, since it gives no value."}}, "run_times": {"this_property": ["The learned potential PET-OMat, first guess at the structure, which DFT may not use (18 atoms): 10 s on 4 vCPUs (AMD EPYC).", "The learned potential PET-OMat, screening and relaxations of candidate slabs, 4 runs (at most 128 atoms): from 56 s (1 face) to 6.5 min (15 faces) on 16 vCPUs, summing to 10 min.", "r²SCAN+rVV10 relaxation in a fixed cell, 2 runs (36 atoms, 10 k-points, cell with vacuum): 8.0 min (5 steps) and 10 min (6 steps) on 4 vCPUs.", "r²SCAN+rVV10 relaxation in a fixed cell (54 atoms, 10 k-points, cell with vacuum, 6 steps): 2.2 min on 16 vCPUs (AMD EPYC).", "r²SCAN+rVV10 single point, 6 runs: from 76 s (18 atoms, 63 k-points) to 10 min (18 atoms, 390 k-points) on 4 vCPUs (Intel Xeon), summing to 24 min.", "r²SCAN+rVV10 single point, 2 runs (cell with vacuum): 1.8 min (54 atoms, 14 k-points) and 3.1 min (36 atoms, 78 k-points) on 16 vCPUs.", "r²SCAN+rVV10 single point with band energies (54 atoms, 14 k-points, bands at 21 k-points, cell with vacuum): 3.1 min on 16 vCPUs (AMD EPYC).", "r²SCAN+rVV10 single point with band energies (18 atoms, 40 k-points, bands at 1 k-point): 47 s on 4 vCPUs (Intel Xeon 6975P-C).", "HSE06 single point with band energies (18 atoms, 24 k-points, bands at 1 k-point): 47 s on 32 vCPUs (AMD EPYC).", "r²SCAN+rVV10 single point with band energies (18 atoms, 24 k-points, bands at 1 k-point): 28 s on 4 vCPUs (AMD EPYC).", "r²SCAN+rVV10 single point with band energies, 3 runs (cell with vacuum): from 3.1 min (54 atoms, 14 k-points, bands at 21 k-points) to 13 min (144 atoms, 4 k-points, bands at 9 k-points) on 16 vCPUs (AMD EPYC), summing to 29 min.", "r²SCAN+rVV10 single point with band energies (108 atoms, 28 k-points, bands at 17 k-points, cell with vacuum): 15 min on 32 vCPUs (AMD EPYC).", "r²SCAN+rVV10 single point, 21 runs: from 23 s (36 atoms, 8 k-points, cell with vacuum) to 10 min (72 atoms, 42 k-points, cell with vacuum) on 16 vCPUs, summing to 58 min.", "r²SCAN+rVV10 single point, 2 runs (108 atoms, 28 k-points, cell with vacuum): 4.9 to 8.6 min each on 32 vCPUs (AMD EPYC).", "HSE06 single point, 3 runs (cell with vacuum): from 2.4 min (36 atoms, 8 k-points) to 26 min (72 atoms, 6 k-points) on 16 vCPUs (AMD EPYC), summing to 32 min.", "r²SCAN+rVV10 relaxation in a fixed cell, 7 runs (cell with vacuum): from 1.7 min (54 atoms, 10 k-points, 5 steps) to 34 min (144 atoms, 4 k-points, 9 steps) on 16 vCPUs (AMD EPYC), summing to 75 min.", "r²SCAN+rVV10 relaxation in a fixed cell (108 atoms, 15 k-points, cell with vacuum, 7 steps): 8.8 min on 32 vCPUs (AMD EPYC).", "Together these used 80 vCPU-hours.", "These runs were for 8 cuts of its faces together."]}}